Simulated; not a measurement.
{"formula": "K2NiAs2", "space_group": "Cmcm", "property": "phonon spectrum", "method": {"name": "harmonic phonons by finite displacements in r²SCAN+rVV10", "program": "The DFT code for the forces and phonopy 4.13 for the interpolation, with our own scripts for the force constants and sums", "known_error": "In our tests of r²SCAN on insulators without moments, the highest optical frequency at Γ, without any longitudinal shift, was typically 1.3% from the measured one (91 crystals) and the entropy at 298 K 1.2% (62), with nine in ten within about 6 and 4%, but one soft polar mode was 30% too low."}, "notes": ["The force constants are from frozen waves at 6 distinct wavevectors, on a superlattice that is at least 11 Å across.", "The LO–TO splitting is from Born charges and ε∞ found by perturbation theory with r²SCAN.", "The optical frequencies at Γ are without the shift of the longitudinal modes.", "The sums over the modes are given whether or not the crystal survives to each temperature, and leave out anharmonicity and thermal expansion.", "An instability between the calculated wavevectors could be missed, as could a weak one to a uniform strain.", "The Debye temperature is that of a Debye spectrum with the same mean frequency, and can lie far from the usual one, which rests on the sound waves.", "The dispersion's lines are in the reciprocal axes of the conventional cell, and run from Γ up to the wave that doubles the primitive cell. A point with * is interpolated, which is least sure for the lowest branches, and can make a real mode imaginary. At ζ = 0 the longitudinal modes have their shift for that direction.", "Wavevectors q are in the reciprocal axes of the conventional cell. After ≡ comes the shortest equivalent one."], "caution": "The crystal's structure or ground state is in some doubt; see the notes after the results.", "values": {"has_imaginary_modes": false, "highest_frequency_cm-1": 337, "optical_frequencies_at_gamma_cm-1": [57, 64, 73, 85, 94, 98, 100, 101, 110, 117, 118, 126, 128, 131, 132, 134, 142, 149, 157, 169, 174, 176, 179, 217, 287, 296, 334], "highest_longitudinal_frequency_at_gamma_cm-1": 337, "frequencies_at_zone_boundary_cm-1": {"q = (1, 0, 0) ≡ (0, 1, 0)": [38, 41, 47, 48, 55, 74, 78, 89, 98, 102, 103, 107, 119, 121, 122, 124, 129, 137, 141, 142, 155, 166, 166, 174, 176, 183, 220, 287, 296, 337], "q = (1/2, 1/2, 0)": [39, 39, 41, 59, 70, 74, 84, 96, 98, 99, 100, 114, 114, 118, 127, 128, 130, 136, 142, 146, 149, 156, 165, 179, 179, 191, 222, 289, 296, 334], "q = (1, 0, 1/2) ≡ (0, 1, 1/2)": [44, 44, 46, 46, 59, 59, 84, 84, 92, 92, 108, 108, 115, 115, 123, 123, 136, 136, 151, 151, 157, 157, 163, 163, 181, 181, 240, 240, 327, 327], "q = (0, 0, 1/2)": [51, 51, 60, 60, 67, 67, 83, 83, 92, 92, 101, 101, 117, 117, 127, 127, 128, 128, 145, 145, 158, 158, 163, 163, 184, 184, 241, 241, 328, 328], "q = (1/2, 1/2, 1/2)": [52, 52, 55, 55, 65, 65, 88, 88, 101, 101, 104, 104, 106, 106, 120, 120, 136, 136, 145, 145, 160, 160, 163, 163, 188, 188, 243, 243, 327, 327]}, "dispersion_cm-1": {"(ζ, 0, 0)": {"ζ = 0": [0, 0, 0, 57, 65, 73, 85, 94, 98, 101, 110, 110, 117, 118, 128, 131, 132, 134, 137, 143, 149, 157, 169, 175, 177, 192, 217, 287, 296, 334], "ζ = 1/2*": [35, 41, 52, 54, 69, 71, 86, 93, 94, 100, 107, 108, 117, 120, 122, 128, 131, 135, 147, 148, 149, 152, 165, 178, 179, 192, 222, 289, 296, 334], "ζ = 1": [38, 41, 47, 48, 55, 74, 78, 89, 98, 102, 103, 107, 119, 121, 122, 124, 129, 137, 141, 142, 155, 166, 166, 174, 176, 183, 220, 287, 296, 337]}, "(0, ζ, 0)": {"ζ = 0": [0, 0, 0, 57, 64, 73, 85, 98, 100, 101, 101, 110, 117, 118, 126, 131, 132, 134, 134, 143, 149, 168, 169, 175, 177, 179, 221, 287, 296, 337], "ζ = 1/2*": [25, 27, 33, 53, 57, 73, 86, 93, 99, 100, 102, 106, 117, 118, 124, 125, 134, 138, 141, 142, 147, 168, 168, 175, 175, 181, 220, 287, 296, 337], "ζ = 1": [38, 41, 47, 48, 55, 74, 78, 89, 98, 102, 103, 107, 119, 121, 122, 124, 129, 137, 141, 142, 155, 166, 166, 174, 176, 183, 220, 287, 296, 337]}, "(0, 0, ζ)": {"ζ = 0": [0, 0, 0, 57, 64, 73, 85, 94, 100, 101, 103, 110, 118, 119, 126, 128, 131, 134, 141, 143, 149, 157, 169, 175, 177, 179, 217, 287, 297, 334], "ζ = 1/4*": [28, 37, 53, 59, 62, 66, 86, 86, 89, 98, 105, 106, 115, 119, 125, 129, 132, 135, 138, 149, 154, 159, 163, 166, 181, 183, 223, 265, 315, 333], "ζ = 1/2": [51, 51, 60, 60, 67, 67, 83, 83, 92, 92, 101, 101, 117, 117, 127, 127, 128, 128, 145, 145, 158, 158, 163, 163, 184, 184, 241, 241, 328, 328]}}, "density_of_states": {"bin_width_cm-1": 20, "percent_of_modes": [0, 3, 11, 7, 12, 15, 13, 12, 8, 6, 0, 3, 1, 1, 1, 2, 4]}, "mean_frequency_cm-1": 136, "mean_frequency_by_element_cm-1": {"K": 112, "Ni": 166, "As": 146}, "debye_temperature_of_the_mean_frequency_K": 261, "widest_gap_cm-1": 24, "branch_groups": [{"branches": 26, "range_cm-1": [0, 193], "kinetic_energy_percent": {"K": 46, "As": 37, "Ni": 17}}, {"branches": 2, "range_cm-1": [217, 289], "kinetic_energy_percent": {"As": 75, "Ni": 25}}, {"branches": 2, "range_cm-1": [296, 337], "kinetic_energy_percent": {"Ni": 57, "As": 42}}], "zero_point_energy_meV_per_atom": 25.3, "vibrational_free_energy_meV_per_atom": {"50 K": 24, "100 K": 19, "200 K": -6, "298 K": -41, "600 K": -195, "1000 K": -457}, "vibrational_entropy_J_per_K_mol_atoms": {"50 K": 5.9, "100 K": 15.8, "200 K": 30.2, "298 K": 39.5, "600 K": 56.5, "1000 K": 69.2}, "isochoric_heat_capacity_J_per_K_mol_atoms": {"50 K": 10.2, "100 K": 18.1, "200 K": 22.7, "298 K": 23.9, "600 K": 24.7, "1000 K": 24.8}, "isochoric_specific_heat_at_298_K_J_per_g_K": 0.416, "mean_on_site_force_constant_N_per_m": {"K": 31, "Ni": 125, "As": 123}, "rms_displacement_along_one_axis_at_298_K_Å": {"K": 0.153, "Ni": 0.128, "As": 0.127}, "rms_displacement_along_one_axis_at_0_K_Å": {"K": 0.066, "Ni": 0.051, "As": 0.048}, "rms_displacement_by_axis_at_298_K_Å": {"K": {"a": 0.153, "b": 0.163, "c": 0.141}, "Ni": {"a": 0.157, "b": 0.114, "c": 0.107}, "As": {"a": 0.12, "b": 0.142, "c": 0.118}}}, "structure": {"cell": {"a": 6.54, "b": 13.788, "c": 5.689}, "sites": [["K", "4c", 0, 0.2073, 0.25], ["K", "4c", 0, 0.5914, 0.25], ["Ni", "4a", 0, 0, 0], ["As", "8g", 0.185, 0.8978, 0.25]], "relaxed_in": "r²SCAN+rVV10", "starting_structure": "a measured one from the Crystallography Open Database"}, "ground_state": {"method": "r²SCAN+rVV10", "program": "dft", "energy_above_hull_meV_per_atom": 0, "magnetic_order": "none"}, "notes_on_the_results": {"notes": ["The zone's boundary is listed only where a wave doubles the cell. The softest mode there has 66% of its kinetic energy on As, 23% on K and 11% on Ni, and moves the atoms mostly along a.", "The remaining notes are on the crystal's structure and ground state.", "In r²SCAN+rVV10, a gap as narrow as this crystal's is often half the real one, or less."]}, "run_times": {"this_property": ["r²SCAN+rVV10 single point (10 atoms, 256 k-points): 34 s on 4 vCPUs (AMD EPYC).", "r²SCAN+rVV10 single point, 47 runs: from 18 s (10 atoms, 256 k-points) to 71 s (20 atoms, 128 k-points) on 16 vCPUs, summing to 33 min.", "r²SCAN DFPT permittivity and Born charges with their ground state (10 atoms, 160 k-points, further k-points of its own for the field's response): 71 s on 16 vCPUs (AMD EPYC).", "phonopy, phonon spectrum and thermal properties from given force constants (10 atoms): 3 s on 4 vCPUs (AMD EPYC).", "phonopy, phonon density of states from given force constants (10 atoms): 2 s on 4 vCPUs (AMD EPYC).", "phonopy, phonon dispersion from given force constants (10 atoms): 1 s on 4 vCPUs (AMD EPYC).", "Together these used 9.1 vCPU-hours."]}}